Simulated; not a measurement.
{"formula": "Ag2CdSnS4", "space_group": "I-42m", "property": "point defect", "of": {"defect": "In on Cd's site"}, "method": {"name": "DD-RSH-CAM supercell at one k-point, with the atoms held where r²SCAN+rVV10 left them after a search in PBEsol, and corrected for its size", "program": "VASP 6.6.1, with our DFT code for the band gap and the permittivities, and pydefect 0.10.1 for the correction", "known_error": "Seventeen donors' levels were 0.19 eV from measured ones on average, but the six deeper than 0.1 eV were 0.4 off and the worst 1.7."}, "notes": ["Charges from +1 to −1 were calculated, in a supercell of 48 atoms whose images lie 10.8 Å apart. There, at one mean-value k-point, away from Γ, VASP relaxed nine defect structures with PBEsol, and then, with r²SCAN+rVV10, the best at each charge that the defect held. A relaxation stops, often at its first step in the second functional, once it is predicted to gain under 4 meV more in the first or 8 meV in the second, and that gain is counted. One that runs out of steps may have up to 50 meV left. The size correction (after Kumagai and Oba) uses a static permittivity of 9.0 to 10.2 by axis.", "Only the nearest neighbours are listed, so longer bonds may be left out.", "A shallow level's depth isn't the hybrid's own, since the model takes its mass and permittivity from the study in r²SCAN.", "The remaining notes are on the crystal's structure and ground state.", "r²SCAN+rVV10 puts Cu's and Ag's filled d levels too high, so such a compound's gap is typically 0.6 to 1.1 eV too narrow, and can close."], "caution": "The crystal's structure or ground state is in some doubt; see the notes after the results.", "values": {"host_band_gap_eV": 1.74, "stable_charges": [1, 0], "transition_levels": [{"charges": "+1/0", "above_valence_band_eV": 1.72, "below_conduction_band_eV": 0.02, "kind": "shallow donor"}]}, "structure": {"cell": {"a": 5.705, "c": 11.887}, "sites": [["Ag", "4d", 0, 0.5, 0.25], ["Cd", "2a", 0, 0, 0], ["Sn", "2b", 0, 0, 0.5], ["S", "8i", 0.24, 0.24, 0.3784]], "relaxed_in": "r²SCAN+rVV10", "starting_structure": "a calculated one from the Alexandria database"}, "ground_state": {"method": "r²SCAN+rVV10", "program": "our DFT code", "energy_above_hull_meV_per_atom": 13, "magnetic_order": "none"}, "notes_on_the_results": {"notes": ["VASP then ran DD-RSH-CAM on three of the defect's structures and on the perfect cell, with the atoms held. Those are the states that were stable in r²SCAN or might become so, and the hybrid hasn't tested any other charge. The valence-band top is the perfect cell's highest level, moved by r²SCAN's step from its k-point to the true top, and the gap of 1.7 eV is DD-RSH-CAM's by our DFT code. These values leave out spin–orbit coupling, which narrows the ground state's gap by 0.03 eV. DD-RSH-CAM's share of exact exchange falls from 100% at short range to 14% at long range, which is the inverse of the crystal's electronic permittivity, and is half way between at 0.4 Å.", "As the Fermi level rises through the gap, the defect's charge goes from +1 to 0. (+1/0) is shallow: no deeper state of its electron was found, and a hydrogen-like model with a calculated band mass of 0.15 free-electron masses binds it by roughly 0.021 eV. No negative state was found to be stable in the gap (though the crossing (+1/−1) lies only 0.46 eV inside the conduction band).", "Counting from the valence-band top, the study from r²SCAN+rVV10's energies, in HSE06's gap of 1.3 eV, has (+1/0) shallow, about 0.021 eV from the conduction-band bottom by a hydrogen-like model.", "At a charge of +1, it has 4 S at 2.49 Å, where Cd had 4 S at 2.55 Å.", "At a charge of −1 the extra electrons spread widely from each of the search's usual starting structures that settled in PBEsol, whose conduction band lies too low. So four distorted starting structures were relaxed again at a k-point where that band lies 0.22 eV higher. The lowest structure that kept those electrons localised was relaxed in r²SCAN+rVV10 at the usual k-point, and kept them there too.", "The remaining notes are on the crystal's structure and ground state.", "Another structure of this formula, one from OQMD in space group Pc, lies 7 meV per atom below the crystal."]}, "run_times": {"this_property": ["Our DFT code, r²SCAN DFPT permittivity and Born charges with their ground state (8 atoms, 200 k-points, 600-point k-mesh for the density and further k-points of its own for the field's response): 33 s on 16 vCPUs (AMD EPYC).", "Our DFT code, RPA@r²SCAN dielectric matrix at one q-point with its ground state (8 atoms, 4 k-points, 807 empty bands, 150 eV screening cutoff): 17 s on 16 vCPUs (AMD EPYC).", "Our DFT code, DD-RSH-CAM single point (8 atoms, 75 k-points): 33 s on 16 vCPUs (AMD EPYC).", "Our DFT code, DD-RSH-CAM's screened stand-in single point with band energies (8 atoms, 75 k-points, bands at 1 k-point): 56 s on 16 vCPUs (AMD EPYC).", "Our DFT code, r²SCAN single point, 2 runs (8 atoms): 8 s (75 k-points) and 12 s (200 k-points) on 4 vCPUs (AMD EPYC).", "Our DFT code, r²SCAN single point with band energies, 3 runs (8 atoms): from 11 s (5×5×5 k-mesh, bands at 4 k-points) to 25 s (147 k-points, bands at 70 k-points) on 4 vCPUs (AMD EPYC), summing to 48 s.", "Our DFT code, HSE06 single point with band energies (8 atoms, 75 k-points, bands at 1 k-point): 40 s on 16 vCPUs (AMD EPYC).", "Our DFT code, r²SCAN DFPT Γ-point phonons, permittivity and Born charges with their ground state (8 atoms, 200 k-points, 600-point k-mesh for the density and further k-points of its own for the field's response): 59 s on 16 vCPUs (AMD EPYC).", "pydefect, finite-size charge corrections, 14 runs: 2 to 4 s each on 4 vCPUs (AMD EPYC), summing to 44 s.", "Its runs, timed or not, include those on the perfect crystal, and the semilocal search for the defect's structures."]}}